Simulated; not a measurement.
{"formula": "ZnP2", "space_group": "P2_1/c", "property": "barrier to an ion's migration", "of": {"ion": "Zn", "charge": 2, "mechanism": "interstitial", "path": "the easiest"}, "method": {"name": "r²SCAN in a supercell, on paths from nudged elastic bands in the learned potential PET-MAD", "program": "The DFT code, with UPET 0.3.1 and ASE 3.30 for the paths", "known_error": "For insulators' own interstitials we have compared only four barriers with measurements, and plain r²SCAN was 0.2 to 0.4 eV too low for F in three fluorites, and 0.06 for Ag in AgBr."}, "values": {"barrier_eV": null}, "structure": {"cell": {"a": 8.811, "b": 7.264, "c": 7.533, "beta": 102.34}, "sites": [["Zn", "4e", 0.082, 0.2471, 0.3945], ["Zn", "4e", 0.3923, 0.5962, 0.2243], ["P", "4e", 0.0766, 0.744, 0.8948], ["P", "4e", 0.2351, 0.5191, 0.44], ["P", "4e", 0.242, 0.5157, 0.9282], ["P", "4e", 0.3756, 0.573, 0.7165]], "relaxed_in": "r²SCAN", "starting_structure": "a calculated one from the Materials Project"}, "ground_state": {"method": "r²SCAN", "program": "dft", "energy_above_hull_meV_per_atom": 0, "magnetic_order": "none"}, "notes_on_the_results": {"notes": ["No barrier is given, since with the charge of Zn as a simple ion, the supercell of one of the interstitial's forms has no gap left, so either that isn't its charge or the supercell is too small.", "The search ran in the learned potential PET-MAD, in a supercell of 48 atoms that repeats every 10.3 Å, with the crystal's lattice held. The interstitial is made by adding Zn²⁺, against a uniform background charge.", "As the potential relaxes it in this supercell, without DFT, the interstitial can rest in several forms. Form A is at (0.44, 0.25, 0.48), with 4 P at 2.59 to 2.86 Å and 2 Zn at 2.64 Å. Form B, which is 0.41 eV higher, is at (0.33, 0.27, 0.21), with 6 P at 2.63 to 3.00 Å and 4 Zn at 2.64 to 2.88 Å. Form C, which is 0.51 eV higher, is at (0.64, 0.48, 0.18), with 2 P at 2.16 Å and 2 Zn at 2.61 to 3.03 Å (1 atom of P has moved 1.3 Å). In r²SCAN, form B is the lowest, and form A is 0.34 eV higher and form C is 1.06 eV higher.", "Energies are counted from the interstitial's lowest form, and the potential's values, in the same supercell, are in brackets. Those values, all of the potential's other figures below and the lengths of the hops come from structures that the potential relaxed and DFT didn't. The potential's figures are counted from its own lowest form, which it puts 0.41 eV below the one that is lowest in r²SCAN. The interstitial's hops calculated in r²SCAN are one from form B to form A, of 2.15 Å, with its saddle at 0.34 eV (0.43); one from form B to form A, of 2.05 Å, at 0.34 eV (0.42).", "The potential's own energies, on structures that it relaxed and DFT didn't, give 0.43 eV in this supercell. Taken as they stand, DFT's give a path along c at 0.34 eV. That figure fails a check, so it may be far off, and doesn't count as a value.", "In the supercell the potential has 1.04 eV for the saddle that limits its own easiest path, and on the same structures, with no atom moved, a second potential, PET-OMat, has 1.00 eV.", "The remaining notes are on the crystal's structure and ground state.", "At its size, the gap in r²SCAN is typically 20 to 40% too narrow, by our tests, and can be under half the real one."]}, "run_times": {"this_property": ["The learned potential PET-MAD, relaxations and nudged elastic bands for an interstitial's hops, then single points of the smaller cell in PET-OMat (49 atoms, at least 56 paths, minima and saddles relaxed again with 289 atoms): 56 min on 16 vCPUs (Intel Xeon).", "The learned potential PET-MAD, finite-difference Hessian to precondition DFT's steps, 5 runs (49 atoms): 31 to 46 s each on 4 vCPUs (AMD EPYC), summing to 3.5 min.", "r²SCAN single point, 24 runs (49 atoms, 9 k-points, charged cell): 11 to 25 s each on 16 vCPUs (AMD EPYC), summing to 6.0 min.", "Together these used 17 vCPU-hours."]}}